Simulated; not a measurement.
{"formula": "CrNi5Pd2", "space_group": "I4/mmm", "property": "relaxed structure and formation energy", "method": {"name": "r²SCAN", "program": "dft", "known_error": "On magnetic metals in our tests, it missed measured formation enthalpies by 0.08 eV per atom and volumes by 2% on average. Its competing phases and elements may have used any of our builds. Put on one zero, their energies agreed within 0.13 meV per atom in nine of ten, but about one magnetic run in fifty ended in another state."}, "notes": ["A learned potential took the relaxation's first steps, and DFT finished it. No distortion of lower symmetry was looked for, except any that an order of spins or orbitals brings, so the crystal may be unstable against one.", "The hull is built from a list of measured and predicted phases of these elements, in the same method. Most of those were relaxed by a learned potential and then loosely by DFT, which in a few left the potential's cell as it was.", "In our tests the cohesive energies of 22 transition metals missed by 0.4 eV per atom on average, and a compound carries its elements' errors in proportion.", "The states at the Fermi level are averaged over about 0.1 eV.", "A label such as Ni1 counts that element's sites, in the structure's order.", "Our list of phases has no other structure of this formula, so none was compared.", "r²SCAN puts the magnetic metals Cr, Fe and Co too low in energy beside many of their compounds, so one that has been made can seem unstable, most of all where that element is among its competing phases. In our tests, the formation energies of CoSb, Co₂P, Zr₂Co, HfCo₂, FeGe, FeSi and Cr₃Si lay about 0.1 to 0.2 eV per atom above measured ones, but those of Pt's alloys with Cr or Fe (CrPt₃, FePt, FePt₃ and Fe₃Pt) lay about as far below.", "r²SCAN can give a metal moments that are too large, or that the real one lacks, and can choose the wrong order."], "caution": "Some of these results are doubtful; see the notes after them.", "values": {"formation_energy_eV_per_atom": 0.053, "energy_above_hull_meV_per_atom": 114, "cohesive_energy_eV_per_atom": 4.32, "band_gap_eV": 0.0, "states_at_fermi_level_per_eV_per_atom": 1.02, "unenhanced_sommerfeld_coefficient_mJ_per_K2_per_mol_of_atoms": 2.4, "density_g_per_cm3": 9.69, "volume_Å3_per_atom": 11.96, "magnetic_order": "ferromagnetic", "kind_of_order_is_decided_in_this_method": false, "net_moment_μB_per_formula_unit": 5.42, "dimensions_of_bonding": 3, "is_polar": false, "nearest_neighbours_Å": {"Cr–Ni": 2.48, "Ni–Ni": 2.48, "Pd–Pd": 2.58}, "neighbours": {"Cr": "12 Ni (8 at 2.48 and 4 at 2.58 Å) [cuboctahedron]", "Ni1": "8 Ni at 2.48 Å and 4 Cr at 2.58 Å [cuboctahedron]", "Ni2": "2 Cr at 2.48 Å, 6 Ni (2 at 2.48 and 4 at 2.58 Å) and 4 Pd (2 at 2.61 and 2 at 2.66 Å) [cuboctahedron]", "Pd": "4 Pd at 2.58 Å and 8 Ni (4 at 2.61 and 4 at 2.66 Å) [cuboctahedron]"}, "shortest_distances_of_other_pairs_Å": {"Cr–Pd": 3.63, "Cr–Cr": 3.65}, "lowest_mixture_of_other_formulas": [{"formula": "Ni", "share_of_atoms": 0.625}, {"formula": "CrPd2", "space_group": "Immm", "share_of_atoms": 0.375, "formation_energy_eV_per_atom": -0.161, "structure_is_by_analogy": true}], "energy_above_that_mixture_meV_per_atom": 114}, "structure": {"cell": {"a": 3.65, "c": 14.362}, "sites": [["Cr", "2a", 0, 0, 0], ["Ni", "2b", 0, 0, 0.5], ["Ni", "8g", 0, 0.5, 0.1173], ["Pd", "4e", 0, 0, 0.2525]], "relaxed_in": "r²SCAN", "before_relaxation": {"source": "a calculated one from the Alexandria database", "space_group": "I4/mmm", "cell": {"a": 3.699, "c": 14.246}, "sites": [["Cr", "2a", 0, 0, 0], ["Ni", "2b", 0, 0, 0.5], ["Ni", "8g", 0, 0.5, 0.115], ["Pd", "4e", 0, 0, 0.2512]]}}, "notes_on_the_results": {"notes": ["The formation energy is relative to antiferromagnetic bcc Cr, ferromagnetic fcc Ni and fcc Pd (ferromagnetic in r²SCAN, unlike the real metal; the moments lower that metal by about 10 meV per Pd atom).", "The magnetic order is undecided, since the lowest states are too close to rank with confidence."]}, "run_times": {"relaxation_and_ground_state": ["The learned potential PET-OMat, first guess at the structure, which DFT may not use (8 atoms): 10 s on 4 vCPUs (AMD EPYC).", "r²SCAN single point, 8 runs: from 9 s (8 atoms, 512 k-points, light settings) to 47 s (8 atoms, 1,024 k-points, spin-polarised) on 4 vCPUs (AMD EPYC), summing to 2.8 min.", "r²SCAN single point, 3 runs (spin-polarised): from 19 s (16 atoms, 256 k-points, light settings) to 4.1 min (16 atoms, 512 k-points) on 16 vCPUs (AMD EPYC), summing to 4.8 min.", "r²SCAN relaxation, 3 runs (spin-polarised): from 8 s (8 atoms, 400 k-points, 6 steps) to 38 s (16 atoms, 200 k-points, 6 steps) on 16 vCPUs (AMD EPYC), summing to 80 s.", "r²SCAN single point (16 atoms, 288 k-points, spin-polarised, light settings): 70 s on 16 vCPUs (AMD EPYC).", "r²SCAN single point with band energies (8 atoms, 1,024 k-points, bands at 223 k-points, spin-polarised): 17 s on 16 vCPUs (AMD EPYC).", "Together these used 2.2 vCPU-hours."]}}